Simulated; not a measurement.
{"series": "interstitial O beside site 216 in a stack of amorphous Al₂O₃ on amorphous InGaZnO₄, and in stacks made from the same glass, by the channel's share of In among In and Ga", "what_changes": "the channel's share of In among In and Ga, and with it the glass's own bonds and built-in field, as it rearranged when its cations were replaced. So a change between members is partly an accident of this small cell, and needn't have the sign of the mean over a film", "about": "These values are gathered from the members' own records, and the series may have further members that aren't given here. A pair of members is compared in the methods that have both. The methods disagree on it if two put it in opposite orders, each by more than any stated margin, and it's otherwise too close to tell if one is within that margin. Signs are counted likewise. A percentage is null where the mean size is within the margin. Agreement between methods doesn't show that they're right.", "quantities": [{"quantity": "the formation energy of charge −1, in eV, with atoms exchanged with their elements and the Fermi level at the valence edge that each member names"}, {"quantity": "the formation energy of charge −2, in eV, with atoms exchanged with their elements and the Fermi level at the valence edge that each member names"}, {"quantity": "the formation energy of charge +1, in eV, with atoms exchanged with their elements and the Fermi level at the valence edge that each member names"}, {"quantity": "the formation energy of charge +2, in eV, with atoms exchanged with their elements and the Fermi level at the valence edge that each member names"}, {"quantity": "the formation energy of charge 0, in eV, with atoms exchanged with their elements"}, {"quantity": "the level +1/0, in eV over the valence edge that each member names", "methods_and_checks": ["Plane-wave PAW DFT, with waves that fade out about a cutoff of 510 eV and end at 561, the one k-point (¼, ¼, ¼) and 0.01 eV of Gaussian smearing. The meta-GGA r²SCAN and the screened hybrid HSE06 each relaxed all the atoms, at a fixed lattice. Each cell is a periodic stack of 200 to 350 atoms or so, and a charge's images are corrected for in a model of layered dielectrics. Each charge has the lowest form that a search found near that site with the charge kept at the defect. Where a level lies outside the stack's gap, one of its charges is only metastable, and may lie several eV over a form that gives its carrier to the bands. A layer's band edges are calculated apart, in the same functional on a k-mesh, and lined up by the potential at its inner atoms. They are the bulk material's, and lack a thin layer's confinement, though a monolayer's are those of the lone sheet. A crystal's have r²SCAN's shift from spin–orbit coupling, which nothing else has, and a glass's lie in the tails of its bands. Against 10 measured levels of dangling bonds at Si and SiC under SiO₂, HSE06 was 0.58 eV off on average (28% of the gap). That failed our check, as it did no better between like cases than predicting no change. On Si its +1/0 levels were on average 0.31 eV too low (28%), and its 0/−1 levels 0.13 eV too high (12%). On SiC those of a C adatom over a second-layer C, which may not be the measured centre, were 2.01 eV too high (62%). Against 46 measured levels of main-group defects in bulk crystals, placed in the middle of such stacks' channels, HSE06 gave a value for 43, and was 0.13 eV off on average (7% of the gap). That missed our marks, but beat predicting no change between like cases. Against 24 measured levels of transition metals placed likewise, HSE06 was 0.18 eV off on average (13% of the gap). That passed our check. Against 9 measured levels in insulators, which are less surely assigned, HSE06 gave a value for 7, and was 0.54 eV off on average (8% of the insulator's calculated gap), mostly too low. That missed our marks, but beat predicting no change between like cases. Against 36 measured valence offsets at insulators, HSE06 was 0.73 eV off on average (36% of their size), mostly too low. That missed our marks, but beat predicting no change between like cases. HSE06's isotropic hyperfine couplings were a median of 22% from 9 measured ones. That missed our marks, but beat predicting no change between like cases."], "members": [{"member": "25%: interstitial O, in charge +1, 1.6 Å into the amorphous InGa₃Zn₂O₈ from interface 1, amorphous InGa₃Zn₂O₈ under amorphous Al₂O₃; in charge 0, 2.2 Å into the amorphous InGa₃Zn₂O₈ from interface 1, amorphous InGa₃Zn₂O₈ under amorphous Al₂O₃ (started beside O216), from the valence edge of amorphous InGa₃Zn₂O₈", "note": "In HSE06 these two charges are never the lowest together. In HSE06's charge 0 the stack has rebonded well beyond the defect, and an atom over 5 Å away has moved by over 1 Å. Its energy and levels include that rearrangement. In a cell of twice the area, charge +2 relaxed to other bonds, which is part of its change there. In HSE06's charge 0 the atoms that have moved or rebonded reach nearly or right across the cell, so that form may need its own periodic images. A cell of twice the area gave no check of it.", "TASK": 0.79, "r²SCAN": 0.48}, {"member": "50%: interstitial O, in charge +1, 0.9 Å into the amorphous InGaZnO₄ from interface 1, amorphous InGaZnO₄ under amorphous Al₂O₃; in charge 0, 0.5 Å into the amorphous InGaZnO₄ from interface 1, amorphous InGaZnO₄ under amorphous Al₂O₃ (started beside O216), from the valence edge of amorphous InGaZnO₄", "note": "In HSE06 these atoms have left their sites in the clean stack, by up to 2.6 Å: in charge −1 and −2, O246. The energies and levels of such a charge include that rearrangement. In HSE06's charge −1 and −2 the stack has rebonded well beyond the defect, and an atom over 5 Å away has moved by over 1 Å. Its energy and levels include that rearrangement. In HSE06's charge −1 and −2 the added atom has displaced one of the stack's own, which leaves O78 as the interstitial. A cell of twice the area moves HSE06's energy of charge −2 by +0.25 eV, so the values aren't converged to better than that.", "HISS": 1.68, "r²SCAN": 0.54}, {"member": "75%: interstitial O, in charge +1, 2.8 Å into the amorphous In₃GaZn₂O₈ from interface 1, amorphous In₃GaZn₂O₈ under amorphous Al₂O₃; in charge 0, 2.8 Å into the amorphous In₃GaZn₂O₈ from interface 1, amorphous In₃GaZn₂O₈ under amorphous Al₂O₃ (started beside O216), from the valence edge of amorphous In₃GaZn₂O₈", "note": "A cell of twice the area moves HSE06's energy of charge 0 by +0.24 eV, so the values aren't converged to better than that. In HSE06's charge +2 the atoms that have moved or rebonded reach nearly or right across the cell, so that form may need its own periodic images. ", "HSE06": 1.35, "HISS": 1.81, "TASK": 0.41, "r²SCAN": 0.43}]}, {"quantity": "the level +2/+1, in eV over the valence edge that each member names", "methods_and_checks": ["Plane-wave PAW DFT, with waves that fade out about a cutoff of 510 eV and end at 561, the one k-point (¼, ¼, ¼) and 0.01 eV of Gaussian smearing. The meta-GGA r²SCAN and the screened hybrid HSE06 each relaxed all the atoms, at a fixed lattice. Each cell is a periodic stack of 200 to 350 atoms or so, and a charge's images are corrected for in a model of layered dielectrics. Each charge has the lowest form that a search found near that site with the charge kept at the defect. Where a level lies outside the stack's gap, one of its charges is only metastable, and may lie several eV over a form that gives its carrier to the bands. A layer's band edges are calculated apart, in the same functional on a k-mesh, and lined up by the potential at its inner atoms. They are the bulk material's, and lack a thin layer's confinement, though a monolayer's are those of the lone sheet. A crystal's have r²SCAN's shift from spin–orbit coupling, which nothing else has, and a glass's lie in the tails of its bands. Against 10 measured levels of dangling bonds at Si and SiC under SiO₂, HSE06 was 0.58 eV off on average (28% of the gap). That failed our check, as it did no better between like cases than predicting no change. On Si its +1/0 levels were on average 0.31 eV too low (28%), and its 0/−1 levels 0.13 eV too high (12%). On SiC those of a C adatom over a second-layer C, which may not be the measured centre, were 2.01 eV too high (62%). Against 46 measured levels of main-group defects in bulk crystals, placed in the middle of such stacks' channels, HSE06 gave a value for 43, and was 0.13 eV off on average (7% of the gap). That missed our marks, but beat predicting no change between like cases. Against 24 measured levels of transition metals placed likewise, HSE06 was 0.18 eV off on average (13% of the gap). That passed our check. Against 9 measured levels in insulators, which are less surely assigned, HSE06 gave a value for 7, and was 0.54 eV off on average (8% of the insulator's calculated gap), mostly too low. That missed our marks, but beat predicting no change between like cases. Against 36 measured valence offsets at insulators, HSE06 was 0.73 eV off on average (36% of their size), mostly too low. That missed our marks, but beat predicting no change between like cases. HSE06's isotropic hyperfine couplings were a median of 22% from 9 measured ones. That missed our marks, but beat predicting no change between like cases."], "members": [{"member": "25%: interstitial O, in charge +2, 1.9 Å into the amorphous InGa₃Zn₂O₈ from interface 1, amorphous InGa₃Zn₂O₈ under amorphous Al₂O₃; in charge +1, 1.6 Å into the amorphous InGa₃Zn₂O₈ from interface 1, amorphous InGa₃Zn₂O₈ under amorphous Al₂O₃ (started beside O216), from the valence edge of amorphous InGa₃Zn₂O₈", "note": "In HSE06 these two charges are never the lowest together. In HSE06's charge 0 the stack has rebonded well beyond the defect, and an atom over 5 Å away has moved by over 1 Å. Its energy and levels include that rearrangement. In a cell of twice the area, charge +2 relaxed to other bonds, which is part of its change there. In HSE06's charge 0 the atoms that have moved or rebonded reach nearly or right across the cell, so that form may need its own periodic images. A cell of twice the area gave no check of it.", "TASK": 0.29}, {"member": "50%: interstitial O, in charge +2, 0.7 Å into the amorphous InGaZnO₄ from interface 1, amorphous InGaZnO₄ under amorphous Al₂O₃; in charge +1, 0.9 Å into the amorphous InGaZnO₄ from interface 1, amorphous InGaZnO₄ under amorphous Al₂O₃ (started beside O216), from the valence edge of amorphous InGaZnO₄", "note": "In HSE06 these atoms have left their sites in the clean stack, by up to 2.6 Å: in charge −1 and −2, O246. The energies and levels of such a charge include that rearrangement. In HSE06's charge −1 and −2 the stack has rebonded well beyond the defect, and an atom over 5 Å away has moved by over 1 Å. Its energy and levels include that rearrangement. In HSE06's charge −1 and −2 the added atom has displaced one of the stack's own, which leaves O78 as the interstitial. A cell of twice the area moves HSE06's energy of charge −2 by +0.25 eV, so the values aren't converged to better than that.", "HISS": 1.49, "r²SCAN": 0.3}, {"member": "75%: interstitial O, in charge +2, 2.5 Å into the amorphous In₃GaZn₂O₈ from interface 1, amorphous In₃GaZn₂O₈ under amorphous Al₂O₃; in charge +1, 2.8 Å into the amorphous In₃GaZn₂O₈ from interface 1, amorphous In₃GaZn₂O₈ under amorphous Al₂O₃ (started beside O216), from the valence edge of amorphous In₃GaZn₂O₈", "note": "A cell of twice the area moves HSE06's energy of charge 0 by +0.24 eV, so the values aren't converged to better than that. In HSE06's charge +2 the atoms that have moved or rebonded reach nearly or right across the cell, so that form may need its own periodic images. ", "HSE06": 0.03, "HISS": 0.31, "TASK": -1.38}]}, {"quantity": "the level 0/−1, in eV over the valence edge that each member names", "methods_and_checks": ["Plane-wave PAW DFT, with waves that fade out about a cutoff of 510 eV and end at 561, the one k-point (¼, ¼, ¼) and 0.01 eV of Gaussian smearing. The meta-GGA r²SCAN and the screened hybrid HSE06 each relaxed all the atoms, at a fixed lattice. Each cell is a periodic stack of 200 to 350 atoms or so, and a charge's images are corrected for in a model of layered dielectrics. Each charge has the lowest form that a search found near that site with the charge kept at the defect. Where a level lies outside the stack's gap, one of its charges is only metastable, and may lie several eV over a form that gives its carrier to the bands. A layer's band edges are calculated apart, in the same functional on a k-mesh, and lined up by the potential at its inner atoms. They are the bulk material's, and lack a thin layer's confinement, though a monolayer's are those of the lone sheet. A crystal's have r²SCAN's shift from spin–orbit coupling, which nothing else has, and a glass's lie in the tails of its bands. Against 10 measured levels of dangling bonds at Si and SiC under SiO₂, HSE06 was 0.58 eV off on average (28% of the gap). That failed our check, as it did no better between like cases than predicting no change. On Si its +1/0 levels were on average 0.31 eV too low (28%), and its 0/−1 levels 0.13 eV too high (12%). On SiC those of a C adatom over a second-layer C, which may not be the measured centre, were 2.01 eV too high (62%). Against 46 measured levels of main-group defects in bulk crystals, placed in the middle of such stacks' channels, HSE06 gave a value for 43, and was 0.13 eV off on average (7% of the gap). That missed our marks, but beat predicting no change between like cases. Against 24 measured levels of transition metals placed likewise, HSE06 was 0.18 eV off on average (13% of the gap). That passed our check. Against 9 measured levels in insulators, which are less surely assigned, HSE06 gave a value for 7, and was 0.54 eV off on average (8% of the insulator's calculated gap), mostly too low. That missed our marks, but beat predicting no change between like cases. Against 36 measured valence offsets at insulators, HSE06 was 0.73 eV off on average (36% of their size), mostly too low. That missed our marks, but beat predicting no change between like cases. HSE06's isotropic hyperfine couplings were a median of 22% from 9 measured ones. That missed our marks, but beat predicting no change between like cases."], "members": [{"member": "25%: interstitial O, in charge 0, 2.2 Å into the amorphous InGa₃Zn₂O₈ from interface 1, amorphous InGa₃Zn₂O₈ under amorphous Al₂O₃; in charge −1, 1.3 Å into the amorphous InGa₃Zn₂O₈ from interface 1, amorphous InGa₃Zn₂O₈ under amorphous Al₂O₃ (started beside O216), from the valence edge of amorphous InGa₃Zn₂O₈", "note": "In HSE06 these two charges are never the lowest together. In HSE06's charge 0 the stack has rebonded well beyond the defect, and an atom over 5 Å away has moved by over 1 Å. Its energy and levels include that rearrangement. In a cell of twice the area, charge +2 relaxed to other bonds, which is part of its change there. In HSE06's charge 0 the atoms that have moved or rebonded reach nearly or right across the cell, so that form may need its own periodic images. A cell of twice the area gave no check of it.", "HSE06": 2.46, "HISS": 3.44, "r²SCAN": 1.04}, {"member": "50%: interstitial O, in charge 0, 0.5 Å into the amorphous InGaZnO₄ from interface 1, amorphous InGaZnO₄ under amorphous Al₂O₃; in charge −1, 6.0 Å into the amorphous InGaZnO₄ from interface 1, amorphous InGaZnO₄ under amorphous Al₂O₃ (started beside O216), from the valence edge of amorphous InGaZnO₄", "note": "In HSE06 these two charges are never the lowest together. In HSE06 these atoms have left their sites in the clean stack, by up to 2.6 Å: in charge −1 and −2, O246. The energies and levels of such a charge include that rearrangement. In HSE06's charge −1 and −2 the stack has rebonded well beyond the defect, and an atom over 5 Å away has moved by over 1 Å. Its energy and levels include that rearrangement. In HSE06's charge −1 and −2 the added atom has displaced one of the stack's own, which leaves O78 as the interstitial. A cell of twice the area moves HSE06's energy of charge −2 by +0.25 eV, so the values aren't converged to better than that.", "HSE06": 1.96, "HISS": 2.54, "TASK": 0.46, "r²SCAN": 0.71}, {"member": "75%: interstitial O, in charge 0, 2.8 Å into the amorphous In₃GaZn₂O₈ from interface 1, amorphous In₃GaZn₂O₈ under amorphous Al₂O₃; in charge −1, 1.1 Å into the amorphous In₃GaZn₂O₈ from interface 1, amorphous In₃GaZn₂O₈ under amorphous Al₂O₃ (started beside O216), from the valence edge of amorphous In₃GaZn₂O₈", "note": "In HSE06 these two charges are never the lowest together. A cell of twice the area moves HSE06's energy of charge 0 by +0.24 eV, so the values aren't converged to better than that. In HSE06's charge +2 the atoms that have moved or rebonded reach nearly or right across the cell, so that form may need its own periodic images. "}]}, {"quantity": "the level 0/−2, in eV over the valence edge that each member names", "methods_and_checks": ["Plane-wave PAW DFT, with waves that fade out about a cutoff of 510 eV and end at 561, the one k-point (¼, ¼, ¼) and 0.01 eV of Gaussian smearing. The meta-GGA r²SCAN and the screened hybrid HSE06 each relaxed all the atoms, at a fixed lattice. Each cell is a periodic stack of 200 to 350 atoms or so, and a charge's images are corrected for in a model of layered dielectrics. Each charge has the lowest form that a search found near that site with the charge kept at the defect. Where a level lies outside the stack's gap, one of its charges is only metastable, and may lie several eV over a form that gives its carrier to the bands. A layer's band edges are calculated apart, in the same functional on a k-mesh, and lined up by the potential at its inner atoms. They are the bulk material's, and lack a thin layer's confinement, though a monolayer's are those of the lone sheet. A crystal's have r²SCAN's shift from spin–orbit coupling, which nothing else has, and a glass's lie in the tails of its bands. Against 10 measured levels of dangling bonds at Si and SiC under SiO₂, HSE06 was 0.58 eV off on average (28% of the gap). That failed our check, as it did no better between like cases than predicting no change. On Si its +1/0 levels were on average 0.31 eV too low (28%), and its 0/−1 levels 0.13 eV too high (12%). On SiC those of a C adatom over a second-layer C, which may not be the measured centre, were 2.01 eV too high (62%). Against 46 measured levels of main-group defects in bulk crystals, placed in the middle of such stacks' channels, HSE06 gave a value for 43, and was 0.13 eV off on average (7% of the gap). That missed our marks, but beat predicting no change between like cases. Against 24 measured levels of transition metals placed likewise, HSE06 was 0.18 eV off on average (13% of the gap). That passed our check. Against 9 measured levels in insulators, which are less surely assigned, HSE06 gave a value for 7, and was 0.54 eV off on average (8% of the insulator's calculated gap), mostly too low. That missed our marks, but beat predicting no change between like cases. Against 36 measured valence offsets at insulators, HSE06 was 0.73 eV off on average (36% of their size), mostly too low. That missed our marks, but beat predicting no change between like cases. HSE06's isotropic hyperfine couplings were a median of 22% from 9 measured ones. That missed our marks, but beat predicting no change between like cases."], "members": [{"member": "25%: interstitial O, in charge 0, 2.2 Å into the amorphous InGa₃Zn₂O₈ from interface 1, amorphous InGa₃Zn₂O₈ under amorphous Al₂O₃; in charge −2, 1.3 Å into the amorphous InGa₃Zn₂O₈ from interface 1, amorphous InGa₃Zn₂O₈ under amorphous Al₂O₃ (started beside O216), from the valence edge of amorphous InGa₃Zn₂O₈", "note": "In HSE06's charge 0 the stack has rebonded well beyond the defect, and an atom over 5 Å away has moved by over 1 Å. Its energy and levels include that rearrangement. In a cell of twice the area, charge +2 relaxed to other bonds, which is part of its change there. In HSE06's charge 0 the atoms that have moved or rebonded reach nearly or right across the cell, so that form may need its own periodic images. A cell of twice the area gave no check of it.", "HSE06": 2.06, "HISS": 2.78, "r²SCAN": 0.96}, {"member": "50%: interstitial O, in charge 0, 0.5 Å into the amorphous InGaZnO₄ from interface 1, amorphous InGaZnO₄ under amorphous Al₂O₃; in charge −2, 6.0 Å into the amorphous InGaZnO₄ from interface 1, amorphous InGaZnO₄ under amorphous Al₂O₃ (started beside O216), from the valence edge of amorphous InGaZnO₄", "note": "In HSE06 these atoms have left their sites in the clean stack, by up to 2.6 Å: in charge −1 and −2, O246. The energies and levels of such a charge include that rearrangement. In HSE06's charge −1 and −2 the stack has rebonded well beyond the defect, and an atom over 5 Å away has moved by over 1 Å. Its energy and levels include that rearrangement. In HSE06's charge −1 and −2 the added atom has displaced one of the stack's own, which leaves O78 as the interstitial. A cell of twice the area moves HSE06's energy of charge −2 by +0.25 eV, so the values aren't converged to better than that.", "HSE06": 1.5, "HISS": 2.09, "TASK": 0.2, "r²SCAN": 0.46}, {"member": "75%: interstitial O, in charge 0, 2.8 Å into the amorphous In₃GaZn₂O₈ from interface 1, amorphous In₃GaZn₂O₈ under amorphous Al₂O₃; in charge −2, 1.1 Å into the amorphous In₃GaZn₂O₈ from interface 1, amorphous In₃GaZn₂O₈ under amorphous Al₂O₃ (started beside O216), from the valence edge of amorphous In₃GaZn₂O₈", "note": "A cell of twice the area moves HSE06's energy of charge 0 by +0.24 eV, so the values aren't converged to better than that. In HSE06's charge +2 the atoms that have moved or rebonded reach nearly or right across the cell, so that form may need its own periodic images. ", "HSE06": 1.61, "HISS": 2.06, "TASK": 0.48, "r²SCAN": 0.6}]}, {"quantity": "the level −1/−2, in eV over the valence edge that each member names", "methods_and_checks": ["Plane-wave PAW DFT, with waves that fade out about a cutoff of 510 eV and end at 561, the one k-point (¼, ¼, ¼) and 0.01 eV of Gaussian smearing. The meta-GGA r²SCAN and the screened hybrid HSE06 each relaxed all the atoms, at a fixed lattice. Each cell is a periodic stack of 200 to 350 atoms or so, and a charge's images are corrected for in a model of layered dielectrics. Each charge has the lowest form that a search found near that site with the charge kept at the defect. Where a level lies outside the stack's gap, one of its charges is only metastable, and may lie several eV over a form that gives its carrier to the bands. A layer's band edges are calculated apart, in the same functional on a k-mesh, and lined up by the potential at its inner atoms. They are the bulk material's, and lack a thin layer's confinement, though a monolayer's are those of the lone sheet. A crystal's have r²SCAN's shift from spin–orbit coupling, which nothing else has, and a glass's lie in the tails of its bands. Against 10 measured levels of dangling bonds at Si and SiC under SiO₂, HSE06 was 0.58 eV off on average (28% of the gap). That failed our check, as it did no better between like cases than predicting no change. On Si its +1/0 levels were on average 0.31 eV too low (28%), and its 0/−1 levels 0.13 eV too high (12%). On SiC those of a C adatom over a second-layer C, which may not be the measured centre, were 2.01 eV too high (62%). Against 46 measured levels of main-group defects in bulk crystals, placed in the middle of such stacks' channels, HSE06 gave a value for 43, and was 0.13 eV off on average (7% of the gap). That missed our marks, but beat predicting no change between like cases. Against 24 measured levels of transition metals placed likewise, HSE06 was 0.18 eV off on average (13% of the gap). That passed our check. Against 9 measured levels in insulators, which are less surely assigned, HSE06 gave a value for 7, and was 0.54 eV off on average (8% of the insulator's calculated gap), mostly too low. That missed our marks, but beat predicting no change between like cases. Against 36 measured valence offsets at insulators, HSE06 was 0.73 eV off on average (36% of their size), mostly too low. That missed our marks, but beat predicting no change between like cases. HSE06's isotropic hyperfine couplings were a median of 22% from 9 measured ones. That missed our marks, but beat predicting no change between like cases."], "members": [{"member": "25%: interstitial O, in charge −1, 1.3 Å into the amorphous InGa₃Zn₂O₈ from interface 1, amorphous InGa₃Zn₂O₈ under amorphous Al₂O₃; in charge −2, 1.3 Å into the amorphous InGa₃Zn₂O₈ from interface 1, amorphous InGa₃Zn₂O₈ under amorphous Al₂O₃ (started beside O216), from the valence edge of amorphous InGa₃Zn₂O₈", "note": "In HSE06 these two charges are never the lowest together. In HSE06's charge 0 the stack has rebonded well beyond the defect, and an atom over 5 Å away has moved by over 1 Å. Its energy and levels include that rearrangement. In a cell of twice the area, charge +2 relaxed to other bonds, which is part of its change there. In HSE06's charge 0 the atoms that have moved or rebonded reach nearly or right across the cell, so that form may need its own periodic images. A cell of twice the area gave no check of it.", "HSE06": 1.66, "HISS": 2.13, "TASK": 0.71, "r²SCAN": 0.88}, {"member": "50%: interstitial O, in charge −1, 6.0 Å into the amorphous InGaZnO₄ from interface 1, amorphous InGaZnO₄ under amorphous Al₂O₃; in charge −2, 6.0 Å into the amorphous InGaZnO₄ from interface 1, amorphous InGaZnO₄ under amorphous Al₂O₃ (started beside O216), from the valence edge of amorphous InGaZnO₄", "note": "In HSE06 these two charges are never the lowest together. In HSE06 these atoms have left their sites in the clean stack, by up to 2.6 Å: in charge −1 and −2, O246. The energies and levels of such a charge include that rearrangement. In HSE06's charge −1 and −2 the stack has rebonded well beyond the defect, and an atom over 5 Å away has moved by over 1 Å. Its energy and levels include that rearrangement. In HSE06's charge −1 and −2 the added atom has displaced one of the stack's own, which leaves O78 as the interstitial. A cell of twice the area moves HSE06's energy of charge −2 by +0.25 eV, so the values aren't converged to better than that.", "HSE06": 1.04, "HISS": 1.65, "TASK": -0.05, "r²SCAN": 0.21}, {"member": "75%: interstitial O, in charge −1, 1.1 Å into the amorphous In₃GaZn₂O₈ from interface 1, amorphous In₃GaZn₂O₈ under amorphous Al₂O₃; in charge −2, 1.1 Å into the amorphous In₃GaZn₂O₈ from interface 1, amorphous In₃GaZn₂O₈ under amorphous Al₂O₃ (started beside O216), from the valence edge of amorphous In₃GaZn₂O₈", "note": "In HSE06 these two charges are never the lowest together. A cell of twice the area moves HSE06's energy of charge 0 by +0.24 eV, so the values aren't converged to better than that. In HSE06's charge +2 the atoms that have moved or rebonded reach nearly or right across the cell, so that form may need its own periodic images. "}]}]}